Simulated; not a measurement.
{"formula": "V4CrAl", "space_group": "P2/m", "property": "electric field gradients and quadrupole couplings", "method": {"name": "r²SCAN", "program": "dft", "known_error": "In our tests on 74 crystals, none a known magnet or with a U, 83 quadrupole couplings lay typically 10% from the measured ones, but small ones can be far off, and in four salts with nearly degenerate d orbitals Fe's Mössbauer splittings were mostly 1.6 to 3 times too large."}, "notes": ["The gradients are for atoms at rest. Vzz is the tensor's principal value of largest size. A coupling is the size of eQVzz/h, for the isotope's tabulated quadrupole moment Q (Stone, IAEA, INDC(NDS)-0833, 2021). A site's number counts its element's sites in the structure's order.", "The gradients are those of the magnetic state, whose order, uneven filling of the orbitals or slight distortion can give a site a gradient or an asymmetry that the structure's symmetry forbids. Where it makes a site's atoms differ, the largest is given. An NQR line leaves out the hyperfine field of that order, which would split it.", "The remaining notes are on the crystal's structure and ground state.", "r²SCAN puts the magnetic metals Cr, Fe and Co too low in energy beside many of their compounds, so one that has been made can seem unstable, most of all where that element is among its competing phases.", "r²SCAN can give a metal moments that are too large, or that the real one lacks, and can choose the wrong order."], "caution": "Some of these results are doubtful; see the notes after them.", "structure": {"cell": {"a": 2.543, "b": 4.261, "c": 7.457, "beta": 90.31}, "sites": [["V", "2m", 0.3658, 0, 0.3232], ["V", "2n", 0.3269, 0.5, 0.8385], ["Cr", "1a", 0, 0, 0], ["Al", "1f", 0, 0.5, 0.5]], "relaxed_in": "r²SCAN", "starting_structure": "a calculated one from the Alexandria database"}, "values": {"sites": {"V1": {"Vzz_1e21_V_per_m2": -1.31, "asymmetry": 0.59, "isotope": "51V", "quadrupole_coupling_size_MHz": 1.65, "highest_NQR_line_MHz": 0.34}, "V2": {"Vzz_1e21_V_per_m2": 1.66, "asymmetry": 0.75, "isotope": "51V", "quadrupole_coupling_size_MHz": 2.09, "highest_NQR_line_MHz": 0.421}, "Cr": {"Vzz_1e21_V_per_m2": 0.85, "asymmetry": 0.37, "isotope": "53Cr", "quadrupole_coupling_size_MHz": 3.07, "highest_NQR_line_MHz": 1.57}, "Al": {"Vzz_1e21_V_per_m2": 1.07, "asymmetry": 0.06, "Vzz_axis": "towards a neighbouring Al", "isotope": "27Al", "quadrupole_coupling_size_MHz": 3.79, "highest_NQR_line_MHz": 1.14}}}, "ground_state": {"method": "r²SCAN", "program": "dft", "energy_above_hull_meV_per_atom": 125, "magnetic_order": "antiferromagnetic"}, "notes_on_the_results": {"notes": ["By Löwdin's projections, Al's p orbital along the axis of Vzz holds 0.81 electrons, and the two across it 0.97 each on average. These counts move charge from anions to cations, so they compare only between sites with like neighbours, and to about 0.03 electron. In our tests an imbalance of under 0.2 electron followed the gradient poorly.", "At V1, V2 and Cr, a coarser mesh of k-points may change the gradient by up to a quarter, or by 0.04 × 10²¹ V/m² where it is small."]}, "run_times": {"this_property": ["r²SCAN single point with electric field gradients, 2 runs (12 atoms, spin-polarised): 44 s (576 k-points) and 93 s (1,200 k-points) on 16 vCPUs (Intel Xeon).", "r²SCAN single point (12 atoms, 600 k-points, spin-polarised): 52 s on 16 vCPUs (Intel Xeon).", "Together these used 50 vCPU-minutes."]}}